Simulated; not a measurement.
{"title": "HBr splitting its H–Br bond, from starts over Ga and O, on bare β-Ga₂O₃(010)", "sort": "an etchant's dissociation", "process": "chemical etching, by neutral molecules or atoms in a vacuum, with no ions, light or solvent", "equation": "the surface + HBr(g) → Br (on 2 Ga) + H (on 1 O)", "notation": "A star marks an atom that is bound to the rest of the solid, a dot a dangling bond, and (g) one molecule or atom in the gas.", "surface": "bare β-Ga₂O₃(010).", "molecules": ["HBr, hydrogen bromide"], "series": [{"series": "A molecule parts over two of the surface's atoms (the proton's relay: none; the surface: bare β-Ga₂O₃(010); the atoms to which its halves are drawn: Ga and O)", "what_changes": "the etchant", "here": "HBr"}, {"series": "A molecule parts over two of the surface's atoms (the etchant: HBr; the proton's relay: none; the atoms to which its halves are drawn: a cation and O)", "what_changes": "the surface and its site", "here": "bare β-Ga₂O₃(010); Ga and O"}, {"series": "A molecule parts over two of the surface's atoms (the etchant: HBr; the proton's relay: none; the surface: bare β-Ga₂O₃(010); the atoms to which its halves are drawn: Ga and O; the earlier steps' gas: HBr)", "what_changes": "the number of earlier steps on that atom", "here": "0"}], "method": {"slab": "The slab was cut from the bulk crystal, with 6 planes, of which the lowest 2 are held. Its back is bare and relaxed. For this record DFT relaxed all but the 40 held atoms of the slab's 120 (Ga₄₈O₇₂), in a periodic cell of 11.59 by 12.21 Å at 104° (1.37 nm²) that is 25 Å high. The cell's sides and the held atoms' places were set beforehand, with our DFT code, another plane-wave PAW code.", "dft": "Plane-wave PAW DFT in VASP 6.6.1, with a cutoff of 500 eV, the Γ point alone, Gaussian smearing of 0.01 eV and a dipole correction. Each gas is one molecule in a box, at the same cutoff. The PAW datasets are VASP's Br_GW, Ga_d, H_GW and O_GW_new, whose projectors are applied in real space on slabs. Structures were converged on r²SCAN+rVV10's own forces, to 0.03 eV/Å unless a doubt says otherwise, by our optimiser, in which a learned potential only chooses the next point. Each energy is then a single point from a fresh start, with its total moment held at a whole number. Where a closed shell on a slab had orbitals that polarise easily, or a narrow gap, a start with opposed moments was tried too, and a triplet if that won, if the gap was narrow or, in r²SCAN+rVV10, if one atom had filled and empty levels close together. A molecule with a small gap was tried at other total moments. Other methods began from r²SCAN+rVV10's moments, and on a slab kept an open shell's total. The lowest state is given, and that search can miss a lower one. The values in HSE06-D3(BJ), rev-vdW-DF2 and RPBE are such single points on r²SCAN+rVV10's structures, and not those methods' own minima or saddles. RPBE has no dispersion term, so can put a state that dispersion binds, as it does a large adsorbed molecule, far too high. Short launches in RPBE start each run, seed its spins, and print the charges of r²SCAN+rVV10's orbitals, which they then hold still. Their energies and forces, of which VASP can warn, aren't used. HSE06's exact exchange is on VASP's coarser grid (PRECFOCK = Fast), which by an estimate puts about 1% of such cases off by 0.02 to 0.05 eV, or over 10% of a small value.", "search": "Paths were searched with the potential PET-MAD (PET-MAD-S 1.6, learned from r²SCAN without spin), with D3(BJ) added. From 16 choices of reacting atoms it relaxed 80 poses with the bonds half made, tried to climb from 16 of them to saddles, and drove the bonds from 10 other starts, and found 10 paths, repeats included. The choices were of these sorts: over two bonded atoms; over two atoms that aren't bonded. One of the lowest paths was then tried in DFT. A lower path, or another reaction altogether, may exist. Any barrier between the gas and the path's start wasn't searched for in DFT. Beside those counts, a second search from 38 new starts, with another learned potential, offered DFT no further path.", "zero_point_terms": "They are harmonic, from the vibrations of 9 atoms at and around the reacting bonds, with all the others held. DFT's are from central differences of 0.03 Å, which soften the turning of an X–H, so that a free H₂'s or HF's reads up to about 200i cm⁻¹. "}, "known_errors": ["This sort of step hasn't been checked against measurements. Where 17 saddles from the same search were set against experiments, mostly for small molecules on silicon and metals, r²SCAN+rVV10's energy from the gas was off by 0.38 eV on average (70% of their mean size), and too low in 16. These checks, and any counts of repeated searches, are from calculations in our DFT code, another code. The quickest 26 of 28 steps that were searched afresh in both codes had the same sort of outcome, though in one a search found only a part of the path. Their r²SCAN+rVV10 barriers and other energies differed by a mean 0.018 eV (under 2%), and by at most 0.05 eV but for two reaction energies (0.13 and 0.28 eV), whose searches probably found different products. The other 2 weren't compared.", "In a random 44 steps with a whole barrier, a harder search from another seed moved that by a mean 0.04 eV (3%), and lowered no highest saddle by over 0.05 eV, but in two it found only a barrier 0.3 or 0.5 eV (5 or 48%) higher. Of eight with a partial or stray path, it lowered one by 1.05 eV (75% of those barriers' mean). Of 11 with no barrier, it gave a saddle in one. ", "Energies are electronic ones, extrapolated to no smearing, with no zero-point, thermal or entropy terms and no spin–orbit coupling. They hold for this slab and coverage, and the slab's size wasn't varied for this case."], "reacting_bonds": {"mechanism_searched": "The molecule's Br is drawn towards Ga, but may end elsewhere. Its H is drawn towards O, but may end elsewhere.", "site_and_mechanism": "over two atoms that aren't bonded", "bonds_to_break": ["Br121–H122"], "pairs_that_the_search_drew_together": ["Ga101–Br121", "O111–H122"]}, "outcome": "No barrier was found along this path. DFT followed it downhill to the reacted state. It starts 0.29 eV below the reactants apart, with the gas's nearest atom 2.7 Å from one of the surface's.", "values": [{"quantity": "barrier from the path's start to its end", "definition": "No saddle was found, in r²SCAN+rVV10. The other methods didn't test that.", "eV": {"r²SCAN+rVV10": 0.0}}, {"quantity": "reaction energy", "definition": "The energy of the path's end less that of the reactants apart. It's negative where the step releases energy. The product is the minimum in which this path ends, and may not be the lowest.", "eV": {"r²SCAN+rVV10": -2.85, "HSE06-D3(BJ)": -2.85, "rev-vdW-DF2": -2.54, "RPBE": -1.97}, "agreement": "The slab's 3 methods with dispersion agree on the sign, and span 0.31 eV, or 11% of r²SCAN+rVV10's value. RPBE, without dispersion, has the same sign as r²SCAN+rVV10.", "zero_point_term_to_add_eV": {"r²SCAN+rVV10": 0.16}}, {"quantity": "reaction energy to the lowest product found", "definition": "The energy of the same bond's splitting, to the lowest product of a separate search over sites and conformers, which a learned potential proposed and DFT relaxed. No path to that product was calculated. This case's series take this value. Its route or site: over two bonded atoms. In it Ga101 is bonded to O113, O99, O110 and Br121; O110 is bonded to H122, Ga101 and Ga88; Br121 is bonded to Ga101 and Ga103; H122 is bonded to O110.", "eV": {"r²SCAN+rVV10": -2.95, "HSE06-D3(BJ)": -2.97, "rev-vdW-DF2": -2.63, "RPBE": -2.05}, "agreement": "The slab's 3 methods with dispersion agree on the sign, and span 0.34 eV, or 12% of r²SCAN+rVV10's value. RPBE, without dispersion, has the same sign as r²SCAN+rVV10."}], "states": {"about": "All of these are r²SCAN+rVV10's, unless a key names another method. An atom's number is its place in the cell, and a bonded neighbour is any atom within about 1.3 times the sum of the covalent radii, which at a saddle can be a mere contact. Energies count from the surface before the step, with any arriving gas far away. Stiff vibrations are the harmonic ones above 1300 cm⁻¹, of the atoms around the reacting bonds alone. A slab's gap and edges are those of the whole thin slab at its k-points, surface states and underside included, so they aren't the material's own. Where a molecule has no bound empty level, its LUMO is a state of its box. The dipole is the whole cell's, and is positive where its positive end is on top. Bader's charges are from VASP's smooth valence density, in basins that critic2 found, and in tests lay up to 0.23 e from those of our DFT code (about 6% of Si's, and 10% of H's). ", "in_order": [{"state": "the surface before the step", "is": "a minimum", "bonded_neighbours_Å": {"Ga101": "O110 1.73, O113 1.80, O99 1.84", "O111": "Ga104 1.73, Ga85 1.86"}, "bader_charges_e": {"Ga101": 1.8, "O111": -1.21}, "gap_eV": {"r²SCAN+rVV10": 1.87, "HSE06-D3(BJ)": 3.06}, "band_edges_from_the_vacuum_eV": {"r²SCAN+rVV10": {"highest_filled": -6.44, "lowest_empty": -4.57}, "HSE06-D3(BJ)": {"highest_filled": -7.21, "lowest_empty": -4.16}}, "dipole_e_Å": -0.03}, {"state": "the arriving gas", "is": "a molecule of HBr", "lengths_Å": {"Br121–H122": 1.42}, "stiff_vibrations_per_cm": [2650], "bonded_neighbours_Å": {"Br121": "H122 1.42", "H122": "Br121 1.42"}, "bader_charges_e": {"Br121": -0.13, "H122": 0.13}, "homo_lumo_gap_eV": {"r²SCAN+rVV10": 6.77, "HSE06-D3(BJ)": 7.31}}, {"state": "the path's start", "is": "no minimum, but the point from which DFT's free relaxation began, as the potential's search placed it", "energy_eV": -0.29, "lengths_Å": {"Br121–H122": 1.43, "Ga101–Br121": 3.85, "O111–H122": 2.69}}, {"state": "the path's end", "is": "a minimum", "energy_eV": -2.85, "lengths_Å": {"Br121–H122": 3.03, "Ga101–Br121": 2.51, "O111–H122": 0.97}, "stiff_vibrations_per_cm": [3739], "bonded_neighbours_Å": {"Ga101": "O110 1.76, O113 1.83, O99 1.89, Br121 2.51", "O111": "H122 0.97, Ga104 1.84, Ga85 2.04", "Br121": "Ga103 2.49, Ga101 2.51", "H122": "O111 0.97"}, "bader_charges_e": {"Ga101": 1.79, "O111": -1.3, "Br121": -0.49, "H122": 0.66, "sum over the atoms from the gas": 0.17}, "gap_eV": {"r²SCAN+rVV10": 1.89, "HSE06-D3(BJ)": 3.07}, "dipole_e_Å": 0.11, "other_bonds_since_the_reactants": "O90–Ga104 and Ga103–Br121 formed"}]}, "structures": {"about": "Positions in Å of the reacting groups and the atoms that hold them, with the vacuum along +z. The minima and saddles are r²SCAN+rVV10's. The slab is periodic in its plane, so two bonded atoms may be printed a cell apart.", "the path's start": "Ga85 4.48 -1.87 12.37; O99 4.24 0.07 12.27; Ga101 4.39 1.41 13.53; Ga103 1.43 -1.44 13.47; Ga104 7.22 -1.44 13.47; O110 6.01 1.97 13.83; O111 5.60 -1.92 13.87; O113 2.84 2.28 13.80; Br121 4.91 0.01 17.08; H122 5.16 -1.24 16.44", "the path's end": "Ga85 4.34 -1.90 12.21; O99 4.24 0.01 12.29; Ga101 4.21 1.21 13.74; Ga103 1.63 -1.10 13.81; Ga104 7.37 -1.81 13.16; O110 5.85 1.84 13.89; O111 5.66 -2.11 13.76; O113 2.79 2.36 13.68; Br121 3.00 0.00 15.58; H122 5.31 -1.68 14.56"}, "run_times": ["search for the step's paths with the learned potential PET-MAD and D3(BJ) (122 atoms): 866 s on 16 vCPUs (AMD EPYC).", "starts for a second search with the learned potential PET-MAD and D3(BJ) (122 atoms): 273 s on 8 vCPUs (AMD EPYC).", "searches for saddles and their ends with a learned potential, and not DFT (122 atoms): 12 s on one shared H100.", "r²SCAN+rVV10 relaxation in VASP, with the learned potential PET-MAD choosing the steps, 4 runs (120 to 122 atoms): 990 to 1,364 s each on 32 vCPUs (AMD EPYC).", "r²SCAN+rVV10 single point in VASP, after a rough start in RPBE, 6 runs (120 to 122 atoms): 512 to 846 s each on 32 vCPUs (AMD EPYC, Intel Xeon).", "r²SCAN+rVV10 relaxation of a molecule in VASP, with the learned potential PET-MAD choosing the steps (2 atoms): 61 s on 8 vCPUs (AMD EPYC).", "r²SCAN+rVV10 single point of a molecule in VASP, after a rough start in RPBE (2 atoms): 95 s on 8 vCPUs (AMD EPYC).", "r²SCAN+rVV10 search for saddles and their ends in VASP, with the learned potential PET-MAD choosing the steps (122 atoms): 4,302 s on 32 vCPUs (AMD EPYC).", "search for the lowest product with the learned potential PET-MAD and D3(BJ) (122 atoms): 274 s on 16 vCPUs (AMD EPYC).", "rev-vdW-DF2 single point in VASP, after a rough start in RPBE, 3 runs (120 to 122 atoms): 558 to 849 s each on 16 vCPUs (AMD EPYC, Intel Xeon).", "RPBE single point in VASP, after a rough start in RPBE, 3 runs (120 to 122 atoms): 455 to 491 s each on 16 vCPUs (AMD EPYC).", "HSE06-D3(BJ) single point in VASP, after a rough start in RPBE, 3 runs (120 to 122 atoms): 1,428 to 2,550 s each on 32 vCPUs (AMD EPYC).", "rev-vdW-DF2 single point of a molecule in VASP, after a rough start in RPBE (2 atoms): 32 s on 8 vCPUs (AMD EPYC).", "RPBE single point of a molecule in VASP, after a rough start in RPBE (2 atoms): 15 s on 8 vCPUs (AMD EPYC).", "HSE06-D3(BJ) single point of a molecule in VASP, after a rough start in RPBE (2 atoms): 23 s on 8 vCPUs (AMD EPYC).", "r²SCAN+rVV10 force constants by finite differences in VASP, 2 runs (120 to 122 atoms): 6,735 to 11,173 s each on 32 vCPUs (AMD EPYC, Intel Xeon).", "r²SCAN+rVV10 force constants by finite differences in VASP (2 atoms): 238 s on 8 vCPUs (AMD EPYC)."]}